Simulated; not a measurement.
{"formula": "Ta3Sb(PO4)6", "space_group": "R3", "property": "relaxed structure and formation energy", "method": {"name": "r²SCAN", "program": "dft", "known_error": "On oxides and halides in our tests, it missed measured formation enthalpies by 0.07 eV per atom and volumes by 1% on average. Its competing phases and elements may have used any of our builds. Put on one zero, their energies agreed within 0.13 meV per atom in nine of ten, but about one magnetic run in fifty ended in another state."}, "notes": ["A learned potential took the relaxation's first steps, and DFT finished it. No distortion of lower symmetry was looked for, except any that an order of spins or orbitals brings, so the crystal may be unstable against one.", "The values with spin–orbit coupling rest on a further run, with no atom moved. All the others leave it out.", "The hull is built from a list of measured and predicted phases of these elements, in the same method. Most of those were relaxed by a learned potential and then loosely by DFT, which in a few left the potential's cell as it was.", "In our tests the cohesive energies of 22 transition metals missed by 0.4 eV per atom on average, and a compound carries its elements' errors in proportion.", "A label such as Ta1 counts that element's sites, in the structure's order.", "The formation energy is relative to bcc Ta, rhombohedral Sb, black P (measured enthalpies usually start from red P or else from white P, which lies higher) and O₂ molecules.", "Our list of phases has no other structure of this formula, so none was compared.", "The relaxed crystal is itself among the listed phases, one from the Materials Project.", "The gap in r²SCAN is typically 20 to 30% too narrow, by our tests."], "values": {"formation_energy_eV_per_atom": -2.55, "energy_above_hull_meV_per_atom": 0, "cohesive_energy_eV_per_atom": 5.93, "band_gap_eV": 2.71, "gap_is_direct": true, "least_direct_gap_eV": 2.71, "density_g_per_cm3": 4.17, "volume_Å3_per_atom": 14.47, "magnetic_order": "none", "formation_energy_with_spin_orbit_eV_per_atom": -2.547, "band_gap_with_spin_orbit_eV": 2.63, "least_direct_gap_with_spin_orbit_eV": 2.63, "dimensions_of_bonding": 3, "is_polar": true, "nearest_neighbours_Å": {"P–O": 1.49, "Ta–O": 1.94, "Sb–O": 2.2}, "neighbours": {"Ta1, Ta2 and Ta3": "6 O at 1.94 to 2.00 Å [TaO₆ octahedron, angles 84 to 96°]", "Sb": "6 O (3 at 2.20 and 3 at 2.29 Å) [SbO₆ octahedron, angles 86 to 98°]", "P1 and P2": "4 O at 1.49 to 1.55 Å", "O1, O2, O3, O5, O6 and O8": "1 P at 1.54 to 1.55 Å and 1 Ta at 1.94 to 2.00 Å (P–O–Ta 145 to 158°)", "O4 and O7": "1 P at 1.49 to 1.50 Å and 1 Sb at 2.20 to 2.29 Å (P–O–Sb 143 to 144°)"}, "lowest_mixture_of_other_formulas": [{"formula": "TaO(PO4)", "space_group": "Pnma", "share_of_atoms": 0.618, "formation_energy_eV_per_atom": -2.812, "structure_is_from": "the Materials Project"}, {"formula": "SbP5O14", "space_group": "Pnma", "share_of_atoms": 0.196, "formation_energy_eV_per_atom": -2.108, "structure_is_by_analogy": true}, {"formula": "Sb2P4O13", "space_group": "C2/c", "share_of_atoms": 0.186, "formation_energy_eV_per_atom": -2.09, "structure_is_by_analogy": true}], "energy_above_that_mixture_meV_per_atom": -11}, "structure": {"cell": {"a": 8.726, "c": 22.379}, "sites": [["Ta", "3a", 0, 0, 0], ["Ta", "3a", 0, 0, 0.2175], ["Ta", "3a", 0, 0, 0.4986], ["Sb", "3a", 0, 0, 0.7191], ["P", "9b", 0.0006, 0.7153, 0.6074], ["P", "9b", 0.0235, 0.2802, 0.1077], ["O", "9b", 0.0204, 0.8249, 0.5507], ["O", "9b", 0.0458, 0.1951, 0.1646], ["O", "9b", 0.0753, 0.2074, 0.0529], ["O", "9b", 0.075, 0.494, 0.4365], ["O", "9b", 0.1501, 0.6848, 0.9294], ["O", "9b", 0.164, 0.4785, 0.1138], ["O", "9b", 0.1738, 0.7316, 0.3259], ["O", "9b", 0.1825, 0.729, 0.619]], "relaxed_in": "r²SCAN", "before_relaxation": {"source": "a calculated one from the Materials Project", "space_group": "R3", "cell": {"a": 8.717, "c": 22.284}, "sites": [["Ta", "3a", 0, 0, 0], ["Ta", "3a", 0, 0, 0.2183], ["Ta", "3a", 0, 0, 0.4989], ["Sb", "3a", 0, 0, 0.7207], ["P", "9b", 0.0002, 0.7152, 0.6081], ["P", "9b", 0.0223, 0.2805, 0.1082], ["O", "9b", 0.0186, 0.8239, 0.5513], ["O", "9b", 0.0463, 0.1957, 0.165], ["O", "9b", 0.0724, 0.2075, 0.0531], ["O", "9b", 0.0764, 0.4953, 0.4379], ["O", "9b", 0.1499, 0.6847, 0.9303], ["O", "9b", 0.1623, 0.4785, 0.1139], ["O", "9b", 0.1729, 0.7304, 0.327], ["O", "9b", 0.1822, 0.7291, 0.619]]}}, "notes_on_the_results": {"notes": ["Through its 6 O, each Ta shares corners with 6 P. Through its 6 O, Sb shares corners with 6 P. Through its 4 O, each P shares corners with 3 Ta and 1 Sb.", "No moments survive from a start with parallel spins.", "The band gap is direct, at the zone-boundary point k = (0, 0, 1.5). Here k is in the reciprocal axes of the conventional cell."]}, "run_times": {"relaxation_and_ground_state": ["The learned potential PET-MAD, first guess at the structure, which DFT may not use (34 atoms): 16 s on 4 vCPUs (AMD EPYC).", "r²SCAN single point, 2 runs (34 atoms): 15 s (25 k-points, spin-polarised) and 17 s (98 k-points) on 16 vCPUs (AMD EPYC).", "r²SCAN single point (34 atoms, 16 k-points): 16 s on 4 vCPUs (AMD EPYC).", "r²SCAN relaxation (34 atoms, 25 k-points, 7 steps): 19 s on 16 vCPUs (AMD EPYC).", "r²SCAN single point with band energies, 3 runs (34 atoms, 25 k-points): from 12 s (bands at 7 k-points) to 28 s (bands at 43 k-points) on 16 vCPUs (AMD EPYC), summing to 65 s.", "r²SCAN+SOC single point with band energies (34 atoms, 16 k-points, bands at 7 k-points): 24 s on 16 vCPUs (AMD EPYC).", "Together these used 39 vCPU-minutes."]}}